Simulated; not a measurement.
{"formula": "Cs5PtO2Se", "space_group": "P4/mmm", "property": "band gap", "method": {"name": "HSE06, without phonons or spin–orbit coupling", "program": "dft", "known_error": "In our one test on a magnet of a 4d or 5d metal HSE06's gap was about 2 eV wider than the measured one, and in 44 magnetic insulators of 3d metals it missed by 0.7 eV on average."}, "notes": ["Whether the gap is direct is judged in the zone of the magnetic cell, which is twice as large as the crystal's primitive cell and folds its bands.", "Spin–orbit coupling, which is left out, may change this gap.", "The remaining notes are on the crystal's structure and ground state.", "The magnetic orders were compared without spin–orbit coupling, which is strong on Pt, and can change which is lowest.", "r²SCAN+rVV10 can choose the wrong magnetic order, or give one to a crystal that really has none."], "caution": "Some of these results are doubtful; see the notes after them.", "structure": {"cell": {"a": 5.826, "c": 9.57}, "sites": [["Cs", "1a", 0, 0, 0], ["Cs", "4i", 0, 0.5, 0.2656], ["Pt", "1b", 0, 0, 0.5], ["O", "2g", 0, 0, 0.2985], ["Se", "1c", 0.5, 0.5, 0]], "relaxed_in": "r²SCAN+rVV10", "starting_structure": "a calculated one from the Alexandria database"}, "values": {"band_gap_eV": 1.48, "gap_type": "indirect", "least_direct_gap_eV": 1.57, "band_gap_with_spin_orbit_eV": null, "sizes_of_the_largest_moments_within_atomic_spheres_μB": {"Pt": 0.42, "O": 0.2}}, "ground_state": {"method": "r²SCAN+rVV10", "program": "dft", "energy_above_hull_meV_per_atom": 3, "band_gap_eV": 0.18, "band_gap_with_spin_orbit_eV": 0.19, "magnetic_order": "antiferromagnetic"}, "notes_on_the_results": {"notes": ["HSE06 can hold up moments and open a false gap in a compound of a 4d or 5d metal that is really a metal, as many ruthenates and molybdates are.", "HSE06 with spin–orbit coupling isn't set up here for magnets. The change that the coupling makes in r²SCAN+rVV10 would leave a gap of 1.49 eV, but what it does to this partly filled shell there needn't hold in HSE06.", "The remaining notes are on the crystal's structure and ground state.", "In its magnetic order, a distortion strains the crystal by up to 0.4% and shifts atoms by up to 0.05 Å, which is averaged out in the structure that is given."]}, "run_times": {"this_property": ["HSE06 single point with band energies, 2 runs (18 atoms, 18 k-points, spin-polarised): 41 s (bands at 5 k-points) and 45 s (bands at 7 k-points) on 32 vCPUs (Intel Xeon)."]}}